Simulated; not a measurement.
{"formula": "YGa", "space_group": "Cmcm", "property": "surface energy and work function", "of": {"face": "(0 0 1)", "termination": "YGa, with YGa at 2.04 Å beneath it as cut"}, "method": {"name": "r²SCAN on a slab", "program": "dft", "known_error": "In our r²SCAN tests on four faces of Fe and Ni, work functions were 0.25 to 1.0 eV too low, and Fe's mean surface energy matched measurement; other magnets' are untested."}, "notes": ["The slab was started in the crystal's magnetic order, and no other was tried at the face.", "The surface stress is rough: in our test on one face of a metal, it went from 0.8 to 1.9 N/m with the mesh and the thickness.", "The slab is bare and stoichiometric. A learned potential (PET-OMat) chose its cut and starting positions, from which r²SCAN relaxed it. A reconstruction may have been missed, and no other thickness was tried."], "caution": "The crystal's structure or ground state is in some doubt; see the notes after the results.", "structure": {"cell": {"a": 4.32, "b": 10.872, "c": 4.07}, "sites": [["Y", "4c", 0, 0.1394, 0.25], ["Ga", "4c", 0, 0.4261, 0.25]], "relaxed_in": "r²SCAN", "starting_structure": "a measured one from the Crystallography Open Database", "slab": {"atoms": 12, "thickness_A": 12.2, "surface_cell": {"a": 4.32, "b": 5.85, "gamma": 68.3}}}, "values": {"surface_energy_J_per_m2": 1.37, "work_function_eV": 3.34, "tensile_surface_stress_averaged_over_directions_N_per_m": 1.0, "outer_atoms_move_out_from_slab_middle_A": {"Y": -0.08, "Ga": -0.09}}, "ground_state": {"method": "r²SCAN", "program": "dft", "energy_above_hull_meV_per_atom": 0, "magnetic_order": "ferromagnetic"}, "notes_on_the_results": {"notes": ["The cut breaks 17.0 Y–Ga (3.05 Å), 12.8 Y–Y (3.65 to 3.82 Å) and 4.3 Ga–Ga (2.59 Å) bonds per nm², for the two new faces together.", "The remaining notes are on the crystal's structure and ground state.", "DFT often gives a metal weak moments that the real one lacks, so this one's may not be real."]}, "run_times": {"this_property": ["The learned potential PET-OMat, first guess at the structure, which DFT may not use (4 atoms): 12 s on 4 vCPUs (AMD EPYC).", "The learned potential PET-OMat, screening and relaxations of candidate slabs, 3 runs (at most 96 atoms): from 23 s (1 face) to 80 s (12 faces) on 16 vCPUs (AMD EPYC), summing to 2.1 min.", "r²SCAN relaxation in a fixed cell, 3 runs (12 atoms, spin-polarised, cell with vacuum): from 26 s (63 k-points, 5 steps) to 45 s (81 k-points, 4 steps) on 16 vCPUs (AMD EPYC), summing to 1.7 min.", "r²SCAN single point, 6 runs (spin-polarised): from 24 s (4 atoms, 2,704 k-points) to 69 s (12 atoms, 169 k-points, cell with vacuum) on 16 vCPUs (AMD EPYC), summing to 3.8 min.", "Together these used 2.0 vCPU-hours.", "These runs were for 3 cuts of its faces together."]}}